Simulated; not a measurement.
{"film": "amorphous In–Ga oxide (In:Ga = 1:2)", "defect": "one added H", "method": "Plane-wave PAW DFT in VASP 6.6.1, with the potentials In_d, Ga_d_GW, Zn, O and H, at 450 eV, in a periodic amorphous cell of about 72 metal atoms, made self-consistent at the one k-point (¼, ¼, ¼). Each run begins with a rough one in PBEsol, which in a charged cell gives a BRMIX warning, as it starts from neutral atoms. Every run is a single point at a structure that r²SCAN relaxed in our DFT code, in a cell that a learned potential had quenched. A defect's structure is a minimum from a search about one site. It needn't be the lowest there, nor its charge the stable one. The cell has one defect for about 100 O, and a uniform background cancels any charge. Its O are matched to the perfect film's by the least movement, which also names any vacant site, and a distance from the defect is from the nearest of that site and its H. r²SCAN and LAK are meta-GGAs, and HSE06 is a screened hybrid. A shift is a core electron's binding energy, as XPS sees it, less its element's mean in the perfect cell. An initial-state shift has no hole, and is that of the depth of r²SCAN's 1s level, for the metals too. A shift with the hole comes from the cost in total energy of taking an electron from one atom's O 1s, In 3d, Ga 2p or Zn 2p shell and out of the cell, while the valence electrons relax, without spin, and the atoms and the other core electrons are held. That cost less the 1s level's depth is set against its mean over eight O, or two atoms of that metal, drawn at random from the perfect cell, and the difference is added to the initial-state shift. A defect's cell is aligned with the perfect one on the levels of the half of the atoms that lie furthest from the defect. The atoms described are any hydroxyl's O, the nearest metal to any H on metal and, where electrons are trapped, the nearby metal or pair of metals whose spheres gain most s electrons in r²SCAN. Beside an H, those must also match the metals that hold the electrons in our DFT code. If that leaves no O or no metal, the most changed one is added, which is that within 4 Å whose 1s level the defect moves most, up or down. In, Ga and Zn count as bonded to O within 2.65, 2.35 and 2.5 Å, and to H within 2.45, 2.2 and 2.25, and H to O within 1.3.", "film's_making": "The film is modelled by 8 cubic, periodic and stoichiometric cells of 180 atoms, with no surface and no hydrogen of their own. A learned potential cooled each from a melt, at 10 K/ps from 1,900 to 700 K, at no pressure. r²SCAN relaxed the cells to zero pressure, though a cube keeps a shear stress of about 1 GPa, and aged them: it put a vacancy (neutral, and +2) or a proton at each O, or a hydride beside each metal atom, relaxed, undid that and relaxed again, and kept any form that was over 0.04 eV lower with no O–O or metal–metal bond. A wider search can still find lower ones. A sputtered or ALD film isn't made so, and its structure may differ.", "known_errors": "An initial-state shift can have the wrong sign beside a defect: in our first 450 or so defects, r²SCAN's hole added 0.4 to 1.0 eV at a hydroxyl, and took 0.3 to 1.0 eV from a metal with trapped electrons, 0.2 ± 0.1 from a hydride's metal and 0.1 ± 0.2 from an O beside a vacancy. Beside a charged defect that was alone, with no free carriers, the shifts would be roughly 0.2 eV higher for each positive charge and lower for each negative one, which can be 100% of them, and that isn't added. The few drawn atoms leave the zero of the shifts with a hole unsure by about 0.04 eV, or 8% of a shift of 0.5 eV. In five defects' cells, a cutoff of 600 eV or four k-points moved r²SCAN's shifts by at most 0.01 eV, or 2% of their mean size. Between gases, such shifts were within about 5% of those of PySCF with all electrons, though each metal had only two or three gases. No larger cell was tried, and no second code has repeated a film.", "lab_check": "Against hydroxyls' measured O 1s shifts in eight crystalline hydroxides and oxyhydroxides, r²SCAN's were 14% (0.16 eV) off on average, mostly too small, which passes our bar of 25%. LAK's and HSE06's were 12% off. In amorphous InGaZnO₄, ZnGa₂O₄ and ZnAl₂O₄, seven separations of O 1s from a metal's line, less the same in that metal's own oxide, were 92% (0.23 eV) off in r²SCAN, which misses that bar, though the sources themselves scatter by 0.1 to 0.3 eV. The shifts of metal–metal bonds in GaSe and InSe had the right sign and were 33% too small, but are too few for a test. No shift at a vacancy or a hydride was checked.", "series": "XPS shifts: added H atoms in amorphous In–Ga oxide (In:Ga = 1:2)", "cell": {"name": "cell 8, site 72", "atoms_with_no_defect": "In24 Ga48 O108", "side_Å": 13.18, "film's_density_g/cm³": 5.82}, "charge": "+1", "hydrogen_is": "a hydroxyl", "atoms_within_4_Å_of_the_defect_or_described_below,_by_their_numbers_in_this_cell,_xyz_in_Å": "H 180: 0.00 0.00 0.00; O 132: 0.62 -0.79 0.02; O 164: -1.44 0.81 -0.03; Ga 40: -2.01 -0.67 -0.98; Ga 32: 1.54 -1.02 -1.63; Ga 68: -0.23 -2.26 1.19; O 168: -0.57 -0.71 -2.39; In 22: -1.35 0.99 2.23; O 154: 0.99 0.59 2.54; O 170: -1.87 -2.20 0.05; In 23: 2.50 -0.59 1.36; O 99: -1.21 -1.16 2.38; Ga 69: -0.99 2.77 -0.43; O 160: -0.30 2.69 1.34; O 176: 1.65 0.55 -2.56; O 124: 2.83 1.42 0.85; O 72: -0.18 2.55 -2.12; Ga 42: -0.17 1.02 -3.16; Ga 60: 1.52 2.41 1.73; O 145: 1.52 -2.34 1.94; O 135: 3.19 -1.22 -0.66; O 153: 0.30 -3.78 0.21", "atoms": [{"line": "O 1s of atom 132", "is": "a hydroxyl's O", "neighbours_(and_how_many_O_each_metal_has)": "Ga at 1.91 Å (5 O), Ga at 2.07 Å (5 O), In at 2.31 Å (6 O); H at 1.003 Å", "from_the_defect_Å": 1.0, "in_the_perfect_film": "Ga at 1.83 Å (5 O), Ga at 1.90 Å (5 O), In at 2.23 Å (6 O)", "moved_from_there_Å": 0.03, "initial-state_shift_in_r²SCAN_eV": 1.13, "of_which_the_change_from_the_perfect_film_eV": 1.62, "shift_with_the_hole_eV": {"r²SCAN": 1.63, "LAK": 1.74, "HSE06": 1.64}}, {"line": "Ga 2p of atom 68", "is": "the most changed metal within 4 Å", "neighbours": "O at 1.89, 1.89, 1.91, 2.00 and 2.07 Å; nearest metal Ga at 3.08 Å", "from_the_defect_Å": 2.56, "in_the_perfect_film": "O at 1.90, 1.90, 1.92, 1.93 and 1.97 Å; nearest metal In at 3.04 Å", "moved_from_there_Å": 0.17, "initial-state_shift_in_r²SCAN_eV": 0.2, "of_which_the_change_from_the_perfect_film_eV": 0.51, "shift_with_the_hole_eV": {"r²SCAN": 0.17, "LAK": 0.25, "HSE06": 0.18}}], "other_atoms_within_4_Å": {"columns": "the atom (and its neighbours), its distance from the defect in Å, its initial-state shift in r²SCAN, and the change in that from the perfect film, in eV", "rows": ["O 164 (InGa2) 1.65 0.15 0.30", "Ga 40 (4 O) 2.34 0.12 0.21", "Ga 32 (5 O) 2.47 0.58 0.45", "O 168 (Ga4) 2.56 0.99 0.07", "In 22 (6 O) 2.79 0.69 0.12", "O 154 (In2Ga2) 2.79 -0.29 0.07", "O 170 (Ga3) 2.89 0.20 0.16", "In 23 (6 O) 2.91 -0.27 0.22", "O 99 (InGa2) 2.91 0.23 0.11", "Ga 69 (5 O) 2.98 0.01 0.10", "O 160 (InGa2) 3.02 0.11 0.05", "O 176 (Ga3) 3.09 0.19 0.15", "O 124 (InGa2) 3.28 0.20 0.08", "O 72 (InGa2) 3.32 0.12 0.01", "Ga 42 (5 O) 3.33 0.27 0.05", "Ga 60 (5 O) 3.33 -0.23 0.03", "O 145 (In2Ga2) 3.40 -0.38 0.18", "O 135 (InGa3) 3.48 0.11 0.12", "O 153 (InGa2) 3.79 -0.08 0.14"]}, "initial-state_shifts_in_r²SCAN_of_the_cell's_107_O_other_than_a_hydroxyl's": {"mean_change_from_the_perfect_film_of_the_12_within_4_Å_eV": 0.12, "greatest_eV": {"here": 1.01, "at_the_same_sites_in_the_perfect_film": 0.97}, "number_over_+0.8_eV": {"here": 3, "at_the_same_sites_in_the_perfect_film": 3}}, "rough_addition_to_the_shifts_beside_the_defect_if_it_were_alone,_with_no_background_or_free_carriers,_as_a_point_charge_in_the_film's_calculated_static_permittivity_eV": 0.2, "mean_seconds_for_one_hole_on_16_vCPUs,_with_the_last_two_starting_from_r²SCAN's_orbitals": {"the start in PBEsol": 369, "r²SCAN": 515, "LAK": 679, "HSE06": 3545}, "run_times": ["r²SCAN ground state, with core levels and field gradients, in VASP, 2 runs (180 to 181 atoms): 593 to 852 s each on 16 vCPUs (AMD EPYC, Intel Xeon).", "single points with a core hole in r²SCAN, then LAK, then HSE06, in VASP, 2 runs (181 atoms): 4,013 to 6,209 s each on 16 vCPUs (AMD EPYC).", "LAK ground state, with core levels and field gradients, in VASP (181 atoms): 802 s on 16 vCPUs (Intel Xeon).", "HSE06 ground state, with core levels and field gradients, in VASP (181 atoms): 2,780 s on 16 vCPUs (Intel Xeon)."]}